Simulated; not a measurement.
{"formula": "ZnTe", "space_group": "F-43m", "property": "a dopant's or impurity's charge states, levels and formation energy", "of": {"defect": "interstitial Cr"}, "series": ["Guests between the atoms in ZnTe (F-43m)", "Cr between the atoms in different crystals"], "results": {"r²SCAN+rVV10": {"method": {"name": "r²SCAN+rVV10 supercell at one k-point, searched from several starting structures in PBEsol, corrected for its size, and set against HSE06's band edges, with the energies of the states that are stable or nearly so from a larger supercell of 128 atoms", "program": "VASP 6.6.1 for the supercells and the alignment of the band edges, and our DFT code for the host's permittivities, gap in HSE06 and competing phases, with our own scripts for the search, the relaxations and the size correction", "known_error": "As it's run here, against 10 measured levels of interstitials (all in Si or Ge), this method was 0.08 eV off on average, or 7% of the gap (18% at worst), where guessing mid-gap is 27% off. Any that it didn't find in the gap (2) count as at its edge. That passed our mark. The tests of the method as it's run here weren't blind: the calculation, and our rules for which values count, were refined after results on those cases had been seen, though nothing was fitted to them. Formation energies were checked only for 8 interstitial 3d metals in Si, and were 0.43 eV (16%) from measured ones on average, and mostly too low.", "formation_energies": "They are VASP's, all raised by 0.01 eV, which is our DFT code's difference from it on single points at a charge of +1, each with its own elements. That is because VASP's PAW files here are lighter."}, "values": {"host_band_gap_in_HSE06_eV": 2.32, "stable_charges": [2, 1, 0, -1], "transition_levels": [{"charges": "+2/+1", "above_valence_band_eV": 0.22, "below_conduction_band_eV": 2.1}, {"charges": "+1/0", "above_valence_band_eV": 1.68, "below_conduction_band_eV": 0.64}, {"charges": "0/-1", "above_valence_band_eV": 2.18, "below_conduction_band_eV": 0.15}], "formation_energy_with_fermi_level_at_valence_band_top_eV": {"+3": 1.08, "+2": 0.4, "+1": 0.62, "0": 2.31, "-1": 4.48, "-2": 7.27}, "formation_energy_with_fermi_level_in_mid_gap_eV": 1.79, "growth_for_these_energies": {"favours_the_defect": "most", "chemical_potentials_from_elements_at_0_K_eV": {"Cr": 0.0}, "in_equilibrium_with": ["elemental Cr"]}, "unpaired_electrons": {"+2": 4, "+1": 5, "0": 4, "-1": 5}, "capture_of_a_carrier": {"charge_before": 0, "captures": "hole", "zero_phonon_line_eV": 1.68, "relaxation_energy_eV": 1.07, "mean_phonon_energy_meV": null, "huang_rhys_factor": null, "classical_barrier_to_nonradiative_capture_eV": null, "emission_peak_if_radiative_eV": 0.61, "emission_width_at_300_K_eV": null}}, "bader_charges": {"method": "Bader's partition of r²SCAN+rVV10's density in our DFT code, on VASP's structures and spins, in units of e. They are usually much smaller than formal charges.", "by_the_cell's_charge": {"+2": {"guest": 0.95, "nearest_neighbours": [{"element": "Zn", "count": 4, "mean_charge": 0.55, "in_the_perfect_crystal": 0.6}, {"element": "Te", "count": 6, "mean_charge": -0.61, "in_the_perfect_crystal": -0.6}]}, "+1": {"guest": 0.76, "nearest_neighbours": [{"element": "Zn", "count": 4, "mean_charge": 0.53, "in_the_perfect_crystal": 0.6}, {"element": "Te", "count": 6, "mean_charge": -0.63, "in_the_perfect_crystal": -0.6}]}, "0": {"guest": 0.79, "nearest_neighbours": [{"element": "Zn", "count": 1, "mean_charge": 0.16, "in_the_perfect_crystal": 0.6}, {"element": "Te", "count": 4, "mean_charge": -0.66, "in_the_perfect_crystal": -0.6}]}, "−1": {"guest": 0.7, "nearest_neighbours": [{"element": "Zn", "count": 1, "mean_charge": -0.04, "in_the_perfect_crystal": 0.6}, {"element": "Te", "count": 4, "mean_charge": -0.68, "in_the_perfect_crystal": -0.6}]}}}, "second_code": {"method": "Our DFT code repeated the stable states in r²SCAN+rVV10 as single points on VASP's structures and spins, with its own PAW files and its own energies of the elements. It then searched each for a lower electronic state, with the spin free and the atoms held. The structures, the band edges, any change in a larger supercell and any hydrogen-like estimate are taken from the first calculation, so those aren't checked.", "levels_above_valence_band": {"(+2/+1)": {"VASP_eV": 0.22, "dft_eV": 0.26, "difference_as_percent_of_the_gap": 1.7}, "(+1/0)": {"VASP_eV": 1.68, "dft_eV": 1.67, "difference_as_percent_of_the_gap": -0.5}, "(0/−1)": {"VASP_eV": 2.18, "dft_eV": 2.2, "difference_as_percent_of_the_gap": 1.2}}, "formation_energy_from_the_elements_in_mid_gap": {"VASP_eV": 1.77, "dft_eV": 1.79, "difference_as_percent": 0.7}, "search_by_charge": {"+2": "It found no state more than 0.05 eV lower.", "+1": "It found no state more than 0.05 eV lower.", "0": "It found no state more than 0.05 eV lower.", "−1": "It found no state more than 0.05 eV lower."}}}, "HSE06": {"method": {"name": "HSE06 supercell at one k-point, with the atoms relaxed from where r²SCAN+rVV10 left them after a search in PBEsol, and corrected for its size, with r²SCAN+rVV10's changes of energy in a larger supercell of 128 atoms", "program": "Our DFT code, after the semilocal runs in VASP 6.6.1, with our own scripts for the search, the relaxations and the size correction", "known_error": "As it's run here, against 9 measured levels of interstitials (all in Si or Ge), this method was 0.13 eV off on average, or 12% of the gap (28% at worst), where guessing mid-gap is 26% off. Any that it didn't find in the gap (2) count as at its edge. That missed our pass mark, since it lacked over a fifth of the levels. It gave no value for 1 more. The tests of the method as it's run here weren't blind: the calculation, and our rules for which values count, were refined after results on those cases had been seen, though nothing was fitted to them."}, "values": {"host_band_gap_eV": 2.32, "stable_charges": [2, 1, 0, -1], "transition_levels": [{"charges": "+2/+1", "above_valence_band_eV": 0.16, "below_conduction_band_eV": 2.16}, {"charges": "+1/0", "above_valence_band_eV": 1.87, "below_conduction_band_eV": 0.45}, {"charges": "0/-1", "above_valence_band_eV": 2.27, "below_conduction_band_eV": 0.06}], "capture_of_a_carrier": {"charge_before": 0, "captures": "hole", "zero_phonon_line_eV": 1.87, "relaxation_energy_eV": 1.15, "mean_phonon_energy_meV": null, "huang_rhys_factor": null, "classical_barrier_to_nonradiative_capture_eV": null, "emission_peak_if_radiative_eV": 0.72, "emission_width_at_300_K_eV": null}}}, "DD-RSH-CAM": {"method": {"name": "DD-RSH-CAM supercell at one k-point, with the atoms relaxed from where r²SCAN+rVV10 left them after a search in PBEsol, and corrected for its size, with r²SCAN+rVV10's changes of energy in a larger supercell of 128 atoms", "program": "Our DFT code, after the semilocal runs in VASP 6.6.1, with our own scripts for the search, the relaxations and the size correction", "known_error": "As it's run here, against 9 measured levels of interstitials (all in Si or Ge), this method was 0.23 eV off on average, or 20% of the gap (54% at worst), and mostly too high, where guessing mid-gap is 26% off. Any that it didn't find in the gap (2) count as at its edge. That missed our pass mark, since it lacked over a fifth of the levels. It gave no value for 1 more. The tests of the method as it's run here weren't blind: the calculation, and our rules for which values count, were refined after results on those cases had been seen, though nothing was fitted to them."}, "values": {"host_band_gap_eV": 2.81, "stable_charges": [2, 1, 0, -1], "transition_levels": [{"charges": "+2/+1", "above_valence_band_eV": 0.47, "below_conduction_band_eV": 2.33}, {"charges": "+1/0", "above_valence_band_eV": 2.3, "below_conduction_band_eV": 0.51}, {"charges": "0/-1", "above_valence_band_eV": 2.53, "below_conduction_band_eV": 0.27}], "capture_of_a_carrier": {"charge_before": 0, "captures": "hole", "zero_phonon_line_eV": 2.3, "relaxation_energy_eV": 1.2, "mean_phonon_energy_meV": null, "huang_rhys_factor": null, "classical_barrier_to_nonradiative_capture_eV": null, "emission_peak_if_radiative_eV": 1.09, "emission_width_at_300_K_eV": null}}}}, "agreement": "The functionals r²SCAN+rVV10, HSE06 and DD-RSH-CAM agree that this defect can turn positive (a donor level) or negative (an acceptor level), and that it is stable at a charge of +2, +1, 0 and −1. A level counts here however deep it is, and needn't dope the crystal. Of the levels that can be compared, (+2/+1) differs most: r²SCAN+rVV10, HSE06 and DD-RSH-CAM put it 9%, 7% and 17% of the way up their gaps, and differ by 10% of the gap. These results aren't independent: the hybrids start from r²SCAN+rVV10's structures and spins, or from each other's, and try no other charge, and r²SCAN+rVV10 takes HSE06's band edges.", "formation_energy_from_the_elements_in_mid_gap": {"about": "The guest comes from its element at 0 K, and any atom that it replaces returns to its own, so no compound limits their chemical potentials. The Fermi level is in the middle of HSE06's gap, and each method has its own lowest charge there. The elements have r²SCAN's structures and magnetic orders in each method, but for weak moments and moves worth under 0.05 eV, and any change that r²SCAN found in a larger supercell is added in each. Unless it's noted otherwise, the r²SCAN and rev-vdW-DF2 values are VASP's, shifted by our DFT code's difference from it on single points in r²SCAN. The HSE06 value comes from the same code and supercells as its levels, with no dispersion forces. The rev-vdW-DF2 value comes from single points in VASP on r²SCAN's structures and spins, at each charge within 0.5 eV of the lowest in r²SCAN. HSE06's and rev-vdW-DF2's formation energies haven't been checked against measurements. HSE06's value rests on elemental Cr, and a hybrid is poorly suited to a magnetic metal.", "r²SCAN+rVV10": {"program": "VASP, shifted towards our DFT code", "charge": 1, "energy_eV": 1.79}, "HSE06": {"program": "our DFT code", "charge": 1, "energy_eV": 1.35, "by_charge_with_fermi_level_at_valence_band_top_eV": {"+2": 0.02, "+1": 0.18, "0": 2.06, "−1": 4.32}}, "rev-vdW-DF2": {"program": "VASP, shifted towards our DFT code", "charge": 1, "energy_eV": 2.35}, "agreement": {"on_the_sign": "they agree", "spread_eV": 1.0, "spread_as_percent_of_the_mean_size": 55}}, "explaining_quantities": {"about": "These are for the first supercell, and the charges that came out stable, except those whose energy is only an estimate. Each functional relaxes from the last one's structure, and stops once it's predicted to gain under 8 meV more (16 in r²SCAN, after its first step), so distances may be a few hundredths of an Å off its own minimum, or still the last one's. One k-point can split bonds that should be equal, by as much as 6% for a soft centre in a narrow gap, and so a splitting of that size doesn't show a real distortion. A guest's move off its site may be false too. Orbitals are Kohn–Sham ones at the supercell's one k-point, which misses the band edges, and count from that functional's own valence-band top with no correction for the cell's charge, so they aren't transition levels. The nearest atoms needn't all be bonded.", "host_band_edges_on_r²SCAN+rVV10's_structure_with_the_mean_potentials_aligned": {"r²SCAN+rVV10": {"valence_band_top_eV": 0.0, "conduction_band_bottom_eV": 1.84}, "HSE06": {"valence_band_top_eV": -0.28, "conduction_band_bottom_eV": 2.05}}, "host_static_permittivity_in_r²SCAN_principal_values": [10.3, 10.3, 10.3], "r²SCAN+rVV10": {"moments_and_shares": "within VASP's atomic spheres", "by_charge": {"+2": {"nearest_atoms_Å": {"Zn": [2.79, 2.8, 2.8, 2.81], "Te": [2.95, 2.95, 2.99, 2.99, 3.14, 3.17]}, "largest_move_of_a_host_atom_Å": 0.2, "the_cell's_moment_μB": 4, "moment_on_the_guest_μB": 3.51, "highest_filled_orbital": {"eV": -0.18, "percent_on_the_guest": 0}, "lowest_empty_orbital": {"eV": 0.25, "percent_on_the_guest": 59}}, "+1": {"no_atom_moved_in_this_functional": true, "nearest_atoms_Å": {"Zn": [2.75, 2.75, 2.75, 2.76], "Te": [3.02, 3.03, 3.04, 3.05, 3.05, 3.09]}, "largest_move_of_a_host_atom_Å": 0.13, "the_cell's_moment_μB": 5, "moment_on_the_guest_μB": 3.81, "highest_filled_orbital": {"eV": 0.55, "percent_on_the_guest": 73}, "lowest_empty_orbital": {"eV": 2.35, "percent_on_the_guest": 14}}, "0": {"nearest_atoms_Å": {"Zn": [2.49], "Te": [2.71, 2.71, 2.71, 2.72]}, "largest_move_of_a_host_atom_Å": 2.72, "the_cell's_moment_μB": 4, "moment_on_the_guest_μB": 3.43, "highest_filled_orbital": {"eV": 0.77, "percent_on_the_guest": 65}, "lowest_empty_orbital": {"eV": 1.92, "percent_on_the_guest": 32}}, "-1": {"nearest_atoms_Å": {"Zn": [2.57], "Te": [2.69, 2.72, 2.73, 2.74]}, "largest_move_of_a_host_atom_Å": 2.58, "the_cell's_moment_μB": 5, "moment_on_the_guest_μB": 3.6, "highest_filled_orbital": {"eV": 1.67, "percent_on_the_guest": 31}, "lowest_empty_orbital": {"eV": 2.51, "percent_on_the_guest": 4}}}}, "HSE06": {"moments_and_shares": "Hirshfeld's and Voronoi's, in our DFT code", "by_charge": {"+2": {"nearest_atoms_Å": {"Zn": [2.83, 2.83, 2.83, 2.84], "Te": [2.91, 2.91, 2.95, 2.95, 3.12, 3.14]}, "largest_move_of_a_host_atom_Å": 0.22, "the_cell's_moment_μB": 4, "moment_on_the_guest_μB": 3.8, "highest_filled_orbital": {"eV": -0.23, "percent_on_the_guest": 0}, "lowest_empty_orbital": {"eV": 1.01, "percent_on_the_guest": 56}}, "+1": {"nearest_atoms_Å": {"Zn": [2.76, 2.76, 2.77, 2.77], "Te": [3.03, 3.04, 3.04, 3.05, 3.06, 3.08]}, "largest_move_of_a_host_atom_Å": 0.14, "the_cell's_moment_μB": 5, "moment_on_the_guest_μB": 4.3, "highest_filled_orbital": {"eV": 0.24, "percent_on_the_guest": 48}, "lowest_empty_orbital": {"eV": 2.88, "percent_on_the_guest": 18}}, "0": {"nearest_atoms_Å": {"Zn": [2.5], "Te": [2.69, 2.71, 2.71, 2.71]}, "largest_move_of_a_host_atom_Å": 2.7, "the_cell's_moment_μB": 4, "moment_on_the_guest_μB": 3.96, "highest_filled_orbital": {"eV": 0.83, "percent_on_the_guest": 10}, "lowest_empty_orbital": {"eV": 2.47, "percent_on_the_guest": 18}}, "-1": {"nearest_atoms_Å": {"Zn": [2.59], "Te": [2.67, 2.73, 2.74, 2.74]}, "largest_move_of_a_host_atom_Å": 2.56, "the_cell's_moment_μB": 5, "moment_on_the_guest_μB": 4.21, "highest_filled_orbital": {"eV": 1.83, "percent_on_the_guest": 16}, "lowest_empty_orbital": {"eV": 3.05, "percent_on_the_guest": 3}}}}, "DD-RSH-CAM": {"moments_and_shares": "Hirshfeld's and Voronoi's, in our DFT code", "by_charge": {"+2": {"nearest_atoms_Å": {"Zn": [2.85, 2.85, 2.86, 2.86], "Te": [2.92, 2.92, 2.96, 2.96, 3.13, 3.14]}, "largest_move_of_a_host_atom_Å": 0.24, "the_cell's_moment_μB": 4, "moment_on_the_guest_μB": 3.81, "highest_filled_orbital": {"eV": -0.22, "percent_on_the_guest": 0}, "lowest_empty_orbital": {"eV": 2.07, "percent_on_the_guest": 63}}, "+1": {"nearest_atoms_Å": {"Zn": [2.78, 2.78, 2.78, 2.79], "Te": [3.02, 3.03, 3.04, 3.04, 3.05, 3.07]}, "largest_move_of_a_host_atom_Å": 0.16, "the_cell's_moment_μB": 5, "moment_on_the_guest_μB": 4.4, "highest_filled_orbital": {"eV": -0.02, "percent_on_the_guest": 22}, "lowest_empty_orbital": {"eV": 3.23, "percent_on_the_guest": 18}}, "0": {"nearest_atoms_Å": {"Zn": [2.52], "Te": [2.68, 2.73, 2.73, 2.73]}, "largest_move_of_a_host_atom_Å": 2.71, "the_cell's_moment_μB": 4, "moment_on_the_guest_μB": 4.07, "highest_filled_orbital": {"eV": 1.12, "percent_on_the_guest": 7}, "lowest_empty_orbital": {"eV": 2.95, "percent_on_the_guest": 18}}, "-1": {"nearest_atoms_Å": {"Zn": [2.62], "Te": [2.67, 2.75, 2.75, 2.76]}, "largest_move_of_a_host_atom_Å": 2.55, "the_cell's_moment_μB": 5, "moment_on_the_guest_μB": 4.35, "highest_filled_orbital": {"eV": 1.94, "percent_on_the_guest": 12}, "lowest_empty_orbital": {"eV": 3.47, "percent_on_the_guest": 2}}}}}, "structure": {"host": {"relaxed_in": "r²SCAN+rVV10", "relaxed_by": "our DFT code", "cell": {"a": 6.081}, "sites": [["Zn", "4a", 0, 0, 0], ["Te", "4c", 0.25, 0.25, 0.25]], "starting_structure": "a measured one from the Crystallography Open Database"}, "defect_in_r²SCAN+rVV10": {"supercell_vectors_Å": [[9.122, 0.0, -9.122], [0.0, 9.122, -9.122], [9.122, 9.122, 0.0]], "the_16_nearest_atoms_from_the_guest_by_charge_Å": {"+2": [["Zn", 1.57, -1.67, -1.6], ["Zn", -1.57, -1.67, 1.6], ["Zn", -1.55, 1.72, -1.58], ["Zn", 1.56, 1.72, 1.59], ["Te", 2.95, 0.0, -0.01], ["Te", -2.95, 0.0, 0.01], ["Te", 0.0, 0.0, -2.99], ["Te", -0.01, 0.01, 2.99], ["Te", 0.0, -3.14, 0.0], ["Te", 0.0, 3.17, 0.0], ["Zn", -4.52, -1.51, -1.55], ["Zn", 4.52, -1.52, 1.56], ["Zn", -1.56, -1.51, -4.55], ["Zn", 1.56, -1.51, 4.55], ["Zn", 4.54, 1.57, -1.57], ["Zn", -4.54, 1.57, 1.57]], "+1": [["Zn", -1.6, 1.58, -1.58], ["Zn", 1.57, -1.61, -1.58], ["Zn", 1.59, 1.58, 1.6], ["Zn", -1.59, -1.6, 1.58], ["Te", -0.01, 3.02, 0.01], ["Te", 3.03, -0.03, 0.01], ["Te", -0.02, -0.03, -3.04], ["Te", 0.0, -0.03, 3.05], ["Te", -3.05, -0.03, 0.0], ["Te", -0.01, -3.09, 0.0], ["Zn", 4.55, 1.51, -1.53], ["Zn", 1.53, 1.51, -4.56], ["Zn", 1.53, 4.55, -1.53], ["Zn", -1.55, 4.55, 1.55], ["Zn", -4.57, 1.51, 1.54], ["Zn", -1.55, 1.51, 4.57]], "0": [["Zn", -1.45, -1.43, -1.43], ["Te", 1.75, -1.44, -1.48], ["Te", -1.48, -1.44, 1.75], ["Te", -1.44, 1.79, -1.45], ["Te", 1.56, 1.6, 1.55], ["Zn", -2.96, 0.3, -2.97], ["Zn", 0.25, -2.95, -3.0], ["Zn", -3.01, -2.96, 0.26], ["Zn", 0.11, -2.91, 3.19], ["Zn", 3.2, -2.91, 0.1], ["Zn", -2.95, 0.15, 3.2], ["Zn", 3.21, 0.16, -2.95], ["Zn", 3.09, 0.16, 3.08], ["Zn", -2.93, 3.24, 0.11], ["Zn", 0.13, 3.24, -2.94], ["Zn", 0.1, 3.14, 3.08]], "-1": [["Zn", -1.5, -1.47, -1.49], ["Te", 1.53, 1.58, 1.55], ["Te", 1.6, -1.52, -1.6], ["Te", -1.61, -1.5, 1.62], ["Te", -1.55, 1.66, -1.52], ["Zn", -3.01, 0.02, -2.99], ["Zn", 3.03, -2.99, -0.02], ["Zn", -0.05, -2.99, 3.06], ["Zn", 3.02, 0.09, 3.05], ["Zn", 2.99, 3.08, 0.02], ["Zn", -3.09, -3.0, 0.04], ["Zn", 0.0, 3.07, 3.02], ["Zn", 0.02, -3.02, -3.08], ["Zn", 3.03, 0.06, -3.08], ["Zn", -0.05, 3.11, -3.05], ["Zn", -3.1, 0.06, 3.06]]}}}, "notes": {"on all the methods": ["Charges from +4 to −4 were calculated, in a supercell of 54 atoms whose images lie 12.9 Å apart. There, at one mean-value k-point, away from Γ, VASP relaxed 110 defect structures with PBEsol, and then, with r²SCAN+rVV10, the best at each charge that the defect held. A relaxation stops, often at its first step in the second functional, once it is predicted to gain under 4 meV more in the first or 8 meV in the second (16 after its first step), and that gain is counted. One that runs out of steps may have up to 50 meV left. The size correction (after Kumagai and Oba) uses a static permittivity of 10.3. Of the structures in PBEsol, 36 began from random places, at charges of +2, +1 and 0. Where PBEsol left other forms near the best there, the lowest few were relaxed in r²SCAN+rVV10 too. Last, 13 in PBEsol began from the best structure of a nearby charge, which led to a lower state at a charge of −1 and −2. That stage, with its finds carried to nearby charges, lowered the first supercell's own state by 0.74 eV at −1 and 0.19 eV at −2.", "Only its likeliest places and some random ones were calculated, so a lower one may have been missed.", "A guest that takes a host atom's site, and leaves that atom between the others, can count as this defect too, but the search often misses such forms. The values aren't compared with those of the two as separate defects, which may cost less.", "At a charge of 0 and −1 it has in effect taken one Zn's site in the first supercell, so the atom without a site is the host's.", "Only the nearest neighbours are listed, so longer bonds may be left out.", "Every value leaves out spin–orbit coupling, which in r²SCAN+rVV10 narrows the host's gap by 0.27 eV (15%).", "The host was relaxed with its symmetry kept. On a coarser k-mesh that both codes took, VASP's gap with the supercell's PAW files differs from our DFT code's in HSE06 by −0.140 eV (−6.0%), and in DD-RSH-CAM by −0.109 eV (−3.9%). The conduction-band bottom is set by our DFT code's gap, so depths below it from VASP's cells would change by as much against VASP's own.", "DD-RSH-CAM's share of exact exchange comes from the electronic permittivity in r²SCAN, and wasn't made self-consistent. Fitted to the screening in the random-phase approximation on r²SCAN's bands, its inverse range is 1.19 Å⁻¹.", "The search can still miss a lower structure. In 91 settled defects of a random sample, twelve further random starting structures at each charge that they held lowered the least energy at some Fermi level by over 0.1 eV in 11, in r²SCAN's first supercell. The median of those falls was 0.4 eV (17% of the gap), and the largest 1.9 eV. Counting unstable charges too, 27 of 424 states fell by over 0.1 eV. This record's values include no such further random structures.", "At a charge of −2, the search's last stage replaced its earlier state, for a gain of under 0.5 eV. That earlier state could still be the lower in a larger supercell or a hybrid.", "To scale any error here, 0.1 eV is 4.3% of this crystal's gap in HSE06. The tests and other runs of ours that the methods' notes cite mostly used earlier builds of the programs."], "on r²SCAN+rVV10": ["Aligned by the mean electrostatic potential, HSE06's valence-band top lies 0.28 eV below r²SCAN+rVV10's, and its conduction-band bottom 0.21 eV above r²SCAN+rVV10's, whose gap is 1.84 eV with the supercell's settings. Unless it is said below, a deep level stays put while those edges move, so its depth changes by that edge's shift.", "With r²SCAN+rVV10, VASP also relaxed the states that are stable or nearly so in a larger supercell, of 128 atoms whose images lie 17.2 Å apart, and corrected them likewise. That changed their energies by −0.01 eV at +2, −0.01 eV at +1, −0.01 eV at 0 and −0.04 eV at −1. The results include those changes, while the structures and the relaxation that follows a capture are the first cell's. Any other charge takes the change of the nearest one that was repeated. Counting from the valence-band top, the first cell alone gave (+2/+1) at 0.22 eV; (+1/0) at 1.68 eV; (0/−1) at 2.21 eV.", "At a charge of +2, with four unpaired electrons and 94% of the atoms' spin on one Cr, it has 4 Zn at 2.80 Å and 6 Te at 2.95 to 3.17 Å. At a charge of +1, with five unpaired electrons and 94% of the atoms' spin on one Cr, it has 4 Zn at 2.75 Å and 6 Te at 3.02 to 3.09 Å. At a charge of 0, with four unpaired electrons and 90% of the atoms' spin on one Cr, it has 1 Zn at 2.49 Å and 4 Te at 2.71 Å, and one Zn atom has moved 2.7 Å away from it. At a charge of −1, with five unpaired electrons and 90% of the atoms' spin on one Cr, it has 1 Zn at 2.57 Å and 4 Te at 2.69 to 2.74 Å, and one Zn atom has moved 2.6 Å away from it.", "At a charge of 0 the defect can capture a hole from the valence-band top, which frees 1.68 eV. The atoms then rearrange, by 29.0 amu^½ Å in mass-weighted distance, and give 1.07 eV to phonons, so the emission peaks at 0.61 eV. Of that relaxation, 0.02 eV is the correction for the cell's size, mostly for the ions' polarisation beyond it. The motion and its forces are only those within the cell. An atom moves by 1.5 Å or more, even to the nearest copy of the final structure. Any error in HSE06's gap passes into these energies. So this capture's relaxation probably includes a step from one well to another, which one pair of parabolas doesn't describe, and no phonon energy, Huang–Rhys factor, barrier or width is given. This isn't the light of a transition within Cr's own d or f shells, which wasn't calculated. In our tests of an earlier version of this method in GaN, emission peaks were 0.15 to 0.9 eV too low, or 4 to 26% of its gap. The guest has a host atom's site at a charge of 0 but not at +1, so the zero-phonon line and any relaxation energy include that rearrangement, which a capture may not bring about.", "Where Cr has a partly filled d or f shell, its levels are less sure, since r²SCAN misplaces such a shell. That near the valence-band top, and at so high a charge, (+2/+1) may not lie in the gap at all, given the error of the correction for the cell's size.", "With the Fermi level at the valence-band top, the formation energy is 10.48 eV at a charge of −3 and 14.13 eV at −4. By these runs those charges are never stable, and in a larger cell the defect may not keep them.", "No formation energy is given at a charge of +4, where the spin that lay lowest in PBEsol had some of its charge in a band, so that the one that was kept may be an excited state.", "At a charge of +3 and −2, where it isn't stable, the last carriers may be the band's own, which only so small a cell holds near the defect. The size correction reaches 1.7 eV in the first supercell, so the energy at a charge of +3 is less sure. The level (+2/+1) lies inside r²SCAN's own valence band, and would leave the gap if it moved with that edge to HSE06's. The level (0/−1) lies inside r²SCAN's own conduction band, and would leave the gap if it moved with that edge to HSE06's.", "The chemical potentials rest on energies at 0 K in r²SCAN+rVV10, by our DFT code, of the elements, the host and any competing phases, each relaxed within its symmetry and searched for lower magnetic states in small cells. Those phases were picked from lists of known and predicted crystals by earlier calculations and learned potentials' estimates, so one may have been missed. Unmeasured cells that seem to be only the host with a little of the guest weren't counted."], "on HSE06": ["Our DFT code then relaxed the perfect cell and eleven of the defect's structures in HSE06, on the same lattice but without dispersion forces. The perfect cell's atoms hardly moved. The valence-band top is the perfect cell's highest level, moved by HSE06's step from its k-point to the true top, and the gap of 2.3 eV is HSE06's by our DFT code.", "At each structure's end our DFT code searched for a lower electronic state, with the net spin free. The atoms were held in that search, so it can miss a state that is lower only once they have moved. For the states that count it found none more than 0.03 eV lower.", "With r²SCAN+rVV10, VASP also relaxed the states that are stable or nearly so in a larger supercell, of 128 atoms whose images lie 17.2 Å apart, and corrected them likewise. That changed their energies by −0.01 eV at +2, −0.01 eV at +1, −0.01 eV at 0 and −0.04 eV at −1. HSE06 wasn't run in that cell, and its energies at those charges are given the same changes. Any other charge takes the change of the nearest one that was repeated.", "As the Fermi level rises through the gap, the defect's charge goes from +2 to +1, then 0, then −1. (+2/+1) lies 0.16 eV above the valence-band top and 2.16 eV below the conduction-band bottom. (+1/0) lies 1.87 eV above the valence-band top and 0.45 eV below the conduction-band bottom. (0/−1) lies 2.27 eV above the valence-band top and 0.06 eV below the conduction-band bottom.", "Counting from the valence-band top, the study from r²SCAN+rVV10's energies, in the same gap, has (+2/+1) at 0.22 eV; (+1/0) at 1.68 eV; (0/−1) at 2.18 eV.", "At a charge of +2, with four unpaired electrons and 93% of the atoms' spin on one Cr, it has 4 Zn at 2.83 Å and 6 Te at 2.91 to 3.14 Å. At a charge of +1, with five unpaired electrons and 86% of the atoms' spin on one Cr, it has 4 Zn at 2.77 Å and 6 Te at 3.03 to 3.08 Å. At a charge of 0, with four unpaired electrons and 89% of the atoms' spin on one Cr, it has 1 Zn at 2.50 Å and 4 Te at 2.71 Å, and one Zn atom has moved 2.7 Å away from it. At a charge of −1, with five unpaired electrons and 84% of the atoms' spin on one Cr, it has 1 Zn at 2.59 Å and 4 Te at 2.67 to 2.74 Å, and one Zn atom has moved 2.6 Å away from it.", "In HSE06 some of the charge is in a band at a charge of +4 and +3, so those are left out.", "The defect's own relaxation in HSE06 gained 0.02 eV at +2, 0.00 eV at +1, 0.01 eV at 0, 0.01 eV at −1, 0.02 eV at −2, 0.04 eV at −3 and 0.02 eV at −4.", "At a charge of 0 the defect can capture a hole from the valence-band top, which frees 1.87 eV. The atoms then rearrange, by 29.0 amu^½ Å in mass-weighted distance, and give 1.15 eV to phonons, so the emission peaks at 0.72 eV. Of that relaxation, 0.03 eV is the correction for the cell's size, mostly for the ions' polarisation beyond it. The motion and its forces are only those within the cell. An atom moves by 1.5 Å or more, even to the nearest copy of the final structure. Any error in HSE06's gap passes into these energies. So this capture's relaxation probably includes a step from one well to another, which one pair of parabolas doesn't describe, and no phonon energy, Huang–Rhys factor, barrier or width is given. This isn't the light of a transition within Cr's own d or f shells, which wasn't calculated. This hybrid's light, as it's calculated here, wasn't checked against measurement. The guest has a host atom's site at a charge of 0 but not at +1, so the zero-phonon line and any relaxation energy include that rearrangement, which a capture may not bring about.", "Where Cr has a partly filled d or f shell, its levels are less sure, since its starting structures and spins come from semilocal functionals, and a hybrid too can misplace such a shell. That near the valence-band top, and at so high a charge, (+2/+1) may not lie in the gap at all, given the error of the correction for the cell's size.", "The level (0/−1) lies so near the conduction-band bottom that the charge −1 may not be stable."], "on DD-RSH-CAM": ["Our DFT code then relaxed the perfect cell and eleven of the defect's structures in DD-RSH-CAM, on the same lattice but without dispersion forces. The perfect cell's atoms hardly moved. The valence-band top is the perfect cell's highest level, moved by DD-RSH-CAM's step from its k-point to the true top, and the gap of 2.8 eV is DD-RSH-CAM's by our DFT code. DD-RSH-CAM's share of exact exchange falls from 100% at short range to 13% at long range, which is the inverse of the crystal's electronic permittivity, and is half way between at 0.4 Å.", "At each structure's end our DFT code searched for a lower electronic state, with the net spin free. The atoms were held in that search, so it can miss a state that is lower only once they have moved. For the states that count it found none more than 0.03 eV lower.", "With r²SCAN+rVV10, VASP also relaxed the states that are stable or nearly so in a larger supercell, of 128 atoms whose images lie 17.2 Å apart, and corrected them likewise. That changed their energies by −0.01 eV at +2, −0.01 eV at +1, −0.01 eV at 0 and −0.04 eV at −1. DD-RSH-CAM wasn't run in that cell, and its energies at those charges are given the same changes. Any other charge takes the change of the nearest one that was repeated.", "As the Fermi level rises through the gap, the defect's charge goes from +2 to +1, then 0, then −1. (+2/+1) lies 0.47 eV above the valence-band top and 2.33 eV below the conduction-band bottom. (+1/0) lies 2.30 eV above the valence-band top and 0.51 eV below the conduction-band bottom. (0/−1) lies 2.53 eV above the valence-band top and 0.27 eV below the conduction-band bottom.", "Counting from the valence-band top, the study from r²SCAN+rVV10's energies, in HSE06's gap of 2.3 eV, has (+2/+1) at 0.22 eV; (+1/0) at 1.68 eV; (0/−1) at 2.18 eV. That puts (+2/+1) 2.10 eV, (+1/0) 0.64 eV and (0/−1) 0.15 eV below HSE06's conduction-band bottom.", "At a charge of +2, with four unpaired electrons and 95% of the atoms' spin on one Cr, it has 4 Zn at 2.86 Å and 6 Te at 2.92 to 3.14 Å. At a charge of +1, with five unpaired electrons and 88% of the atoms' spin on one Cr, it has 4 Zn at 2.78 Å and 6 Te at 3.02 to 3.07 Å. At a charge of 0, with four unpaired electrons and 90% of the atoms' spin on one Cr, it has 1 Zn at 2.52 Å and 4 Te at 2.68 to 2.73 Å, and one Zn atom has moved 2.7 Å away from it. At a charge of −1, with five unpaired electrons and 87% of the atoms' spin on one Cr, it has 1 Zn at 2.62 Å and 4 Te at 2.67 to 2.76 Å, and one Zn atom has moved 2.6 Å away from it.", "In DD-RSH-CAM some of the charge is in a band at a charge of +4 and +3, so those are left out.", "The defect's own relaxation in DD-RSH-CAM gained 0.05 eV at +2, 0.01 eV at +1, 0.02 eV at 0, 0.03 eV at −1, 0.07 eV at −2, 0.12 eV at −3 and 0.20 eV at −4.", "At a charge of 0 the defect can capture a hole from the valence-band top, which frees 2.30 eV. The atoms then rearrange, by 29.1 amu^½ Å in mass-weighted distance, and give 1.20 eV to phonons, so the emission peaks at 1.09 eV. Of that relaxation, 0.04 eV is the correction for the cell's size, mostly for the ions' polarisation beyond it. The motion and its forces are only those within the cell. An atom moves by 1.5 Å or more, even to the nearest copy of the final structure. Any error in DD-RSH-CAM's gap passes into these energies. So this capture's relaxation probably includes a step from one well to another, which one pair of parabolas doesn't describe, and no phonon energy, Huang–Rhys factor, barrier or width is given. This isn't the light of a transition within Cr's own d or f shells, which wasn't calculated. This hybrid's light, as it's calculated here, wasn't checked against measurement. The guest has a host atom's site at a charge of 0 but not at +1, so the zero-phonon line and any relaxation energy include that rearrangement, which a capture may not bring about.", "Where Cr has a partly filled d or f shell, its levels are less sure, since its starting structures and spins come from semilocal functionals, and a hybrid too can misplace such a shell.", "The charge 0 is stable by only 0.11 eV, which is within this method's error, so it may not be stable at all."]}, "run_times": ["HSE06 single point, with a search for lower states, in our DFT code (54 atoms): 14 s on one H200.", "HSE06 relaxation, with a search for lower states, in our DFT code (54 atoms): 11 s on one H100.", "HSE06 band edges of the host in our DFT code (2 atoms): 5 s on 16 vCPUs (AMD EPYC).", "HSE06 relaxation, with a search for lower states, in our DFT code, 12 runs (55 atoms): 1,103 to 4,653 s each on 8 vCPUs (Intel Xeon).", "DD-RSH-CAM single point, with a search for lower states, in our DFT code (54 atoms): 19 s on one H200.", "DD-RSH-CAM relaxation, with a search for lower states, in our DFT code (54 atoms): 18 s on one H200.", "DD-RSH-CAM band edges of the host in our DFT code (2 atoms): 7 s on 16 vCPUs (AMD EPYC).", "DD-RSH-CAM relaxation, with a search for lower states, in our DFT code, 12 runs (55 atoms): 1,336 to 6,417 s each on 8 vCPUs (AMD EPYC, Intel Xeon).", "HSE06 single point, with a search for lower states, in our DFT code (55 atoms): 731 s on 8 vCPUs (Intel Xeon).", "DD-RSH-CAM single point, with a search for lower states, in our DFT code (55 atoms): 584 s on 8 vCPUs (AMD EPYC).", "HSE06 single point of a reference in our DFT code (2 atoms): 29 s on 8 vCPUs (AMD EPYC).", "r²SCAN+rVV10 single point, with a search for lower states, in our DFT code, 5 runs (54 to 55 atoms): 51 to 468 s each on 8 vCPUs (AMD EPYC, Intel Xeon).", "r²SCAN+rVV10 single point of a reference in our DFT code (2 atoms): 6 s on 8 vCPUs (AMD EPYC)."]}